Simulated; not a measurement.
{"material": "amorphous Zn₆₈Ge₁₉In₁₃ oxide", "nominal_atomic_percent": {"Ge": 8.43, "In": 5.76, "O": 55.65, "Zn": 30.16}, "how_its_cells_were_made": "The learned potential PET-MAD-S 1.6 cooled 6 melts of about 102 atoms (starting temperature 3000 to 3700 K) at 67 to 82 K/ps, with its pressure corrected to DFT's, to 45% of their starting temperature, and then to 300 K in a few ps. VASP, in r²SCAN+rVV10 without spin, then relaxed each glass's atoms and volume at 0 K. Springs kept the hot anions from pairing. So fast a quench leaves more disorder than a real glass has, and the composition may really crystallise or unmix.", "cell": "Number 3 of 6. One cell's values scatter about the glass's.", "atoms_in_the_cell": {"Ge": 8, "In": 6, "O": 55, "Zn": 30}, "structure": {"method": "A learned potential's quench, last relaxed in r²SCAN+rVV10 by our DFT code.", "cubic_cell_side_angstrom": 10.753, "positions_angstrom": {"Ge": [[4.03, 3.9, 3.56], [10.49, 3.58, 4.19], [6.21, 10.26, 5.87], [7.01, 0.5, 0.95], [0.15, 0.05, 7.26], [2.08, 8.84, 2.41], [2.17, 2.99, 6.1], [7.53, 5.27, 7.51]], "In": [[9.56, 8.39, 0.41], [7.07, 4.42, 1.91], [2.92, 6.26, 7.77], [8.11, 10.54, 8.99], [6.07, 7.99, 8.28], [1.36, 2.89, 9.57]], "O": [[3.47, 3.76, 5.21], [6.11, 0.26, 10.24], [3.11, 10.15, 9.44], [7.49, 5.35, 9.25], [8.99, 4.61, 6.79], [7.9, 5.59, 3.72], [10.39, 3.86, 8.94], [0.51, 1.77, 0.58], [8.83, 3.95, 0.95], [3.35, 2.77, 2.43], [2.35, 7.03, 9.79], [10.34, 6.55, 10.51], [9.43, 9.77, 7.44], [1.33, 7.25, 2.26], [7.29, 9.14, 4.97], [2.41, 9.29, 4.06], [7.34, 6.96, 6.97], [6.59, 9.88, 7.55], [9.34, 0.21, 3.36], [3.47, 5.45, 2.97], [1.38, 9.6, 6.85], [10.17, 1.36, 6.32], [5.52, 4.21, 0.56], [8.67, 0.41, 0.3], [4.47, 10.05, 5.86], [8.02, 1.78, 8.4], [4.12, 7.98, 7.38], [0.65, 2.34, 3.37], [5.28, 7.56, 10.12], [6.73, 9.74, 1.88], [3.66, 8.57, 1.55], [6.96, 1.91, 1.95], [1.9, 4.32, 0.43], [8.87, 7.92, 2.26], [4.57, 5.22, 8.44], [2.27, 3.79, 7.68], [2.19, 1.29, 5.95], [5.08, 7.87, 3.83], [0.83, 6.69, 7.52], [4.6, 0.51, 3.42], [5.8, 3.72, 3.65], [0.66, 1.0, 8.66], [3.35, 2.36, 9.92], [4.8, 1.7, 7.7], [6.47, 4.12, 6.66], [1.25, 10.1, 1.55], [9.99, 7.73, 5.03], [0.14, 5.09, 3.38], [6.35, 6.56, 1.72], [7.84, 8.59, 9.86], [6.86, 1.11, 5.42], [0.63, 3.84, 5.72], [8.84, 3.05, 4.34], [0.03, 9.32, 9.87], [2.48, 6.75, 5.5]], "Zn": [[4.47, 0.84, 9.43], [0.04, 5.03, 7.33], [6.55, 2.2, 7.28], [1.81, 6.06, 3.84], [9.5, 2.67, 7.65], [3.82, 3.48, 0.64], [0.12, 0.66, 2.39], [9.35, 2.22, 0.52], [1.38, 6.15, 0.54], [5.58, 5.58, 10.05], [1.45, 3.1, 1.82], [3.15, 0.34, 4.63], [6.69, 8.12, 0.62], [1.3, 10.7, 10.31], [0.93, 7.94, 5.86], [3.24, 9.83, 7.51], [7.43, 4.23, 4.99], [4.22, 3.39, 8.29], [0.6, 7.72, 9.08], [4.49, 6.82, 2.16], [4.98, 9.55, 2.82], [9.64, 6.61, 3.49], [9.25, 5.01, 10.15], [6.02, 1.7, 3.61], [3.54, 8.46, 10.27], [6.77, 7.08, 3.68], [8.7, 8.35, 6.26], [8.32, 9.43, 3.27], [3.88, 8.08, 5.31], [8.87, 1.13, 4.92]]}}, "density": {"method": "The volume that VASP's r²SCAN+rVV10 gave after the learned potential's quench.", "known_error": "It was 4% from the measured density (root mean square) in 45 oxide glasses and dense films.", "g_per_cm3": 5.49}, "thermal_conductivity": {"method": "Calculated by the harmonic theory of Allen and Feldman, in r²SCAN+rVV10 without spin, by our plane-wave PAW DFT code. That relaxed the cell's atoms again at its volume, to 0.003 eV/Å, and found its force constants by perturbation theory, at 500 eV and Γ. They were interpolated to 4×4×4 wavevectors, with the long-ranged forces of the Born charges. A mode's diffusivity sums its couplings to the others by the heat flux, and we gave that sum's delta function a Gaussian's standard deviation of 0.96 meV, which is four spacings of the lower half of the modes. The modes have Bose–Einstein statistics, and the structure is frozen at every temperature. Anharmonicity, the long free paths of sound waves, any electrons' heat and a film's interfaces are left out.", "known_error": "It usually reads low, and it failed its check on films. For about 55 bulk oxide glasses at room temperature, it gave a median 0.8 of the measured value, and 0.65 to 1.1 for eight in ten. About a quarter of those were measured as diffusivities, which we multiplied by our own heat capacities. For 19 oxide and nitride films the median was 0.8 too, but that range was 0.5 to 1.6, and it predicted the changes between one laboratory's films no better than assuming none. In–Zn and In–Ga–Zn oxides read 0.45 to 0.75, and no oxide of Hf or Zr could be checked. Other temperatures are nearly unchecked, and the cold values can be much lower still, as Si₃N₄'s was at 100 K.", "at_300_k_w_per_m_k": 0.658, "along_x_y_and_z_at_300_k_w_per_m_k": [0.617, 0.677, 0.68], "by_temperature_w_per_m_k": {"100 K": 0.421, "150 K": 0.521, "200 K": 0.585, "250 K": 0.628, "300 K": 0.658, "400 K": 0.694, "500 K": 0.714, "600 K": 0.726}}, "dielectric_response": {"method": "Perturbation theory in r²SCAN+rVV10 by our DFT code, on a shifted 2×2×2 mesh, with the ions' part from the harmonic modes at Γ. One soft mode can dominate that part in a cell.", "known_error": "These weren't themselves checked against measurements. In 356 oxide cells both constants were a median 2% above those of a method in VASP, whose static constant erred by about 25% against measured oxides. That one was 1.6 to 1.8 times too high for five of nine films with much La or Zr, and only 0.4 to 0.6 of the four highest measured constants, those of Nb₂O₅, SrTa₂O₆, LaLuO₃ and a bismuth borate.", "electronic_dielectric_constant": 3.97, "static_dielectric_constant": 12.6, "mean_born_charges_e": {"Ge": 3.29, "In": 3.2, "O": -1.97, "Zn": 2.1}}, "run_times": ["r²SCAN+rVV10 relaxation, perturbation theory with a field and Allen–Feldman sums in our DFT code (99 atoms): 560 s on 16 vCPUs (AMD EPYC)."]}